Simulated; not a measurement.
{"formula": "La8PTe4S3", "space_group": "R-3m", "property": "electric field gradients and quadrupole couplings", "method": {"name": "r²SCAN+rVV10", "program": "dft", "known_error": "In our tests on 74 crystals, 83 quadrupole couplings of various elements lay typically 10% from the measured ones, and within 25% four times in five, though small ones can be far off."}, "notes": ["The gradients are for atoms at rest. Vzz is the tensor's principal value of largest size. A coupling is the size of eQVzz/h, for the isotope's tabulated quadrupole moment Q (Stone, IAEA, INDC(NDS)-0833, 2021). A site's number counts its element's sites in the structure's order.", "Spin–orbit coupling is left out, which can move the gradients at and beside Te. In our tests it moved some heavy elements' by next to nothing, and Bi's in Bi₂Se₃ by over half."], "caution": "Some of these results are doubtful; see the notes after them.", "values": {"sites": {"La1": {"Vzz_1e21_V_per_m2": 0.64, "asymmetry": 0.0, "Vzz_axis": "along c", "isotope": "139La", "quadrupole_coupling_size_MHz": 3.21, "highest_NQR_line_MHz": 0.688}, "La2": {"Vzz_1e21_V_per_m2": -3.9, "asymmetry": 0.16, "Vzz_axis": "along its bonds to P and Te", "isotope": "139La", "quadrupole_coupling_size_MHz": 19.4, "highest_NQR_line_MHz": 4.15}, "P": {"Vzz_1e21_V_per_m2": 0.22, "asymmetry": 0.0}, "Te1": {"Vzz_1e21_V_per_m2": 2.34, "asymmetry": 0.0}, "Te2": {"Vzz_1e21_V_per_m2": 2.74, "asymmetry": 0.32}, "S": {"Vzz_1e21_V_per_m2": 0.25, "asymmetry": 0.62, "isotope": "33S", "quadrupole_coupling_size_MHz": 0.419, "highest_NQR_line_MHz": 0.223}}}, "structure": {"cell": {"a": 8.639, "c": 21.993}, "sites": [["La", "6c", 0, 0, 0.2628], ["La", "18h", 0.1657, 0.8343, 0.0707], ["P", "3a", 0, 0, 0], ["Te", "3b", 0, 0, 0.5], ["Te", "9d", 0.5, 0, 0.5], ["S", "9e", 0.5, 0, 0]], "relaxed_in": "r²SCAN+rVV10", "starting_structure": "a calculated one from the Alexandria database"}, "ground_state": {"method": "r²SCAN+rVV10", "program": "dft", "energy_above_hull_meV_per_atom": 0, "magnetic_order": "none"}, "notes_on_the_results": {"notes": ["At La1, a coarser mesh of k-points changes the gradient by 5%.", "At P, Te1, Te2 and S, a coarser mesh of k-points may change the gradient by up to a quarter, or by 0.04 × 10²¹ V/m² where it is small."]}, "run_times": {"this_property": ["r²SCAN+rVV10 single point with electric field gradients, 2 runs (16 atoms): 15 s (6×6×6 k-mesh) and 20 s (432 k-points) on 16 vCPUs (AMD EPYC)."]}}